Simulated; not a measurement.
{"formula": "RhIrB", "space_group": "P2_1/m", "property": "orbital make-up of the electronic states", "method": {"name": "r²SCAN, with Löwdin's projections of the states", "program": "our DFT code", "known_error": "In our tests on 61 crystals, our DFT code and VASP agreed within 0.05 eV on a centre and 1 point on a share nine times in ten, but another choice of orbitals often changes a share by 10 to 60% of itself, and typically moves a centre by 0.1 eV, or by 0.3 for an early metal's d and 0.7 for a metal's p."}, "notes": ["Our DFT code projects the states on free atoms' orbitals, made orthogonal by Löwdin's method, and our own script averages over energy, so counts and shares are approximate.", "A shell's centre is the mean energy of the middle 80% of its filled states, over all its element's atoms, and its marks are the means around their 10% and 90% points. Its count includes its share of the bonds, so a formally empty shell has one too.", "Energies are from the Fermi level, and states are counted down to −12 eV, or −17 for B 2p. A shell may have gaps between its marks, so its centre is a mean and needn't be a level. Weight in a distant band can pull a mark far out, and the centre too.", "Densities of states are of both spins, and are converged to about 5%, except beside narrow peaks and in dips. Those at the Fermi level are averaged over about 0.1 eV, so beside a steep edge they take in its tail.", "The rest of the states lies in shells that aren't named, such as most elements' outer s, or in no orbital, as between the atoms. Most metals' empty p shells aren't projected on, so their neighbours' counts and shares take in part of that weight.", "These states are calculated without spin–orbit coupling, which would split Ir 5d."], "structure": {"cell": {"a": 4.664, "b": 2.804, "c": 5.595, "beta": 104.64}, "sites": [["Rh", "2e", 0.2322, 0.25, 0.4469], ["Ir", "2e", 0.2322, 0.25, 0.9613], ["B", "2e", 0.6045, 0.25, 0.2717]], "relaxed_in": "r²SCAN", "starting_structure": "a calculated one from the Alexandria database"}, "values": {"filled_shells": {"Rh 4d": {"electrons_per_atom": 8.1, "centre_eV": -3.1, "lower_mark_eV": -6.1, "upper_mark_eV": -0.7}, "Ir 5d": {"electrons_per_atom": 7.8, "centre_eV": -3.72, "lower_mark_eV": -7.0, "upper_mark_eV": -0.9}, "B 2p": {"electrons_per_atom": 2.4, "centre_eV": -5.09, "lower_mark_eV": -7.5, "upper_mark_eV": -1.9}}, "states_at_the_fermi_level_per_eV_per_atom": 0.57, "mean_states_per_eV_per_atom_in_ranges_from_the_fermi_level": {"−1.5 to 0 eV": 0.83, "−0.3 to 0 eV": 0.6, "0 to 0.3 eV": 0.57, "0 to 1.5 eV": 0.43}, "shares_at_the_fermi_level_percent": {"Rh 4d": 52, "Ir 5d": 37, "B 2p": 5, "the rest": 6}, "states_at_the_fermi_level_per_eV_per_atom_of_its_element": {"Rh 4d": 0.89, "Ir 5d": 0.63, "B 2p": 0.09}}, "ground_state": {"method": "r²SCAN", "program": "our DFT code", "energy_above_hull_meV_per_atom": 17, "magnetic_order": "none"}, "notes_on_the_results": {"notes": ["Within 1.5 eV of the Fermi level the density of states, per eV and atom and averaged over about 0.1 eV, is highest (1.02) at −1.10 eV. Within 1.5 eV of the Fermi level it is lowest (0.25) at +1.40 eV."]}, "run_times": {"this_property": ["Our DFT code, r²SCAN single point with density of states (6 atoms, 728 k-points, 4,140-point k-mesh for the density of states): 18 s on 16 vCPUs (AMD EPYC)."]}}